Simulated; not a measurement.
{"formula": "SrCa2BiN", "space_group": "P4/mmm", "property": "point defect", "of": {"defect": "C on Bi's site"}, "method": {"name": "r²SCAN+rVV10 supercell at one k-point, searched from several starting structures in PBEsol, corrected for its size, and set against HSE06's band edges", "program": "VASP 6.6.1, with our DFT code for the band edges and the permittivity, and pydefect 0.10.1 for the correction", "known_error": "Twenty-four acceptors' levels were 0.26 eV from measured ones on average, and mostly too deep; formation energies were 0.5 eV off for Schottky and Frenkel pairs, nearly all in halides, and a like calculation of neutral oxygen vacancies was 0.8 eV off."}, "notes": ["Charges from +1 to −1 were calculated, in a supercell of 50 atoms whose images lie 11.1 Å apart. There, at one mean-value k-point, away from Γ, VASP relaxed nine defect structures with PBEsol, and then, with r²SCAN+rVV10, the best at each charge that the defect held. A relaxation stops, often at its first step in the second functional, once it is predicted to gain under 4 meV more in the first or 8 meV in the second, and that gain is counted. One that runs out of steps may have up to 50 meV left. The size correction (after Kumagai and Oba) uses a static permittivity of 24 to 31 by axis, from our DFT code's perturbation theory with r²SCAN. That functional gives this crystal a direct gap of only 0.51 eV, so the permittivity is a rough one, from a coarse k-mesh that avoids the points of high symmetry.", "Only the nearest neighbours are listed, so longer bonds may be left out.", "The remaining notes are on the crystal's structure and ground state.", "The ground state's two gaps alone don't show whether spin–orbit coupling has inverted the bands.", "Without spin–orbit coupling, the gap in r²SCAN+rVV10 of a compound of Pb, Bi or Po can be far wider than the real one, as it is in PbTe and Bi₂Te₃.", "With spin–orbit coupling a gap in r²SCAN+rVV10 is usually too narrow, unless the bands are inverted, so it needn't be nearer the real one than the gap without."], "caution": "Some of these results are doubtful; see the notes after them.", "structure": {"cell": {"a": 4.905, "c": 5.155}, "sites": [["Sr", "1a", 0, 0, 0], ["Ca", "2e", 0, 0.5, 0.5], ["Bi", "1c", 0.5, 0.5, 0], ["N", "1b", 0, 0, 0.5]], "relaxed_in": "r²SCAN+rVV10", "starting_structure": "a calculated one from the Alexandria database"}, "values": {"stable_charges": null, "transition_levels": null, "formation_energy_with_fermi_level_at_valence_band_top_eV": null, "formation_energy_with_fermi_level_in_mid_gap_eV": null}, "ground_state": {"method": "r²SCAN+rVV10", "program": "our DFT code", "energy_above_hull_meV_per_atom": 20, "magnetic_order": "none"}, "notes_on_the_results": {"notes": ["The band edges are HSE06's, by our DFT code, 0.8 eV apart. Aligned by the mean electrostatic potential, HSE06's valence-band top lies 0.32 eV below r²SCAN+rVV10's, and its conduction-band bottom 0.06 eV above r²SCAN+rVV10's, whose gap is 0.45 eV with the supercell's settings. These values leave out spin–orbit coupling, which narrows the ground state's gap by 0.30 eV. Unless it is said below, a deep level stays put while those edges move, so its depth changes by that edge's shift.", "The defect's levels aren't settled, since at a charge of +1 the whole cell rearranged.", "The study goes on without counting those runs of the defect, so none of the numbers below is settled. That leaves no calculated state at a charge of +1, though one there may be stable. It may lie far lower, so any formation energy below may be far too high, and any charge beyond those that were calculated is a guess. As the Fermi level rises through the gap, the defect's charge goes from 0 to −1. (0/−1) lies 0.30 eV above the valence-band top and 0.53 eV below the conduction-band bottom.", "At a charge of −1, it has 4 Ca at 2.62 to 2.68 Å and 4 Sr at 3.36 to 3.47 Å, where Bi had 4 Sr at 3.47 Å and 8 Ca at 3.56 Å (of which 4 Ca are now 4.56 Å away), and lies 1.1 Å off the site. At a charge of 0, with one unpaired electron and 66% of the atoms' spin on one C, it has 4 Ca at 2.70 to 2.73 Å and 4 Sr at 3.43 to 3.49 Å, where Bi had 4 Sr at 3.47 Å and 8 Ca at 3.56 Å (of which 4 Ca are now 4.58 to 4.63 Å away), and lies 1.1 Å off the site.", "Formation energy, not settled: 3.24 eV with the Fermi level in mid-gap (3.36 eV at the valence-band top and 2.83 eV at the conduction-band bottom), under the conditions of growth that favour the defect most, with chemical potentials, counted from the elements at 0 K, of −0.32 eV for C and −3.24 eV for Bi, in equilibrium with elemental Sr, solid Ca₃BiN from the Materials Project, solid Sr₃BiN from the Materials Project, solid Sr₂C₃ from our own calculations and solid Ca₂N from the Materials Project. These energies put the crystal 20 meV per atom above its competing phases of other formulas, which is within the functional's error, so it is taken as level with them, which narrows the chemical potentials' range or fixes them.", "At a charge of 0 the defect can capture an electron from the conduction-band bottom, which frees 0.53 eV. Its luminescence isn't settled, since its levels aren't, so these numbers are only for information. The atoms then move, by 1.7 amu^½ Å in mass-weighted distance, and give 0.28 eV to phonons, so the emission peaks at 0.24 eV. Of that relaxation, 0.13 eV is the correction for the cell's size, mostly for the ions' polarisation beyond it. The motion and its forces are only those within the cell. By the forces that set off that motion, the phonons' mean energy is 32 meV, and so the Huang–Rhys factor is 8.8. That makes the band 0.23 eV wide at half its height in the cold, and 0.30 eV at 300 K. The two states' parabolas cross 0.05 eV up, which is the classical barrier to capture without light. Any error in HSE06's gap passes into these energies.", "At a charge of +1 at least one starting structure didn't settle, or rearranged the whole cell, and is left out.", "These further numbers aren't settled. A state at a charge of +1 isn't counted, since the whole cell rearranged. If it is counted, then by r²SCAN+rVV10's own states, at +1, 0 and −1, the uncounted state at a charge of +1 misses being stable by 3.72 eV. A carrier in a wide orbital is counted from its band edge there, and moves with it from r²SCAN to HSE06. The energy of so spread a hole depends on the cell. At its one k-point, the perfect crystal's highest filled level lies 0.41 eV below the valence-band top."]}, "run_times": {"this_property": ["Our DFT code, r²SCAN single point, 2 runs (5 atoms): 6 s (5×5×5 k-mesh) and 8 s (320 k-points) on 4 vCPUs (AMD EPYC).", "Our DFT code, r²SCAN single point with band energies, 2 runs (5 atoms, 192 k-points): 6 s (bands at 3 k-points) and 10 s (bands at 113 k-points) on 4 vCPUs (AMD EPYC).", "Our DFT code, HSE06 single point (5 atoms, 128 k-points): 16 s on 16 vCPUs (Intel Xeon).", "Our DFT code, r²SCAN single point with band energies (5 atoms, 216 k-points, bands at 4 k-points): 5 s on 4 vCPUs (Intel Xeon).", "Our DFT code, r²SCAN DFPT permittivity and Born charges with their ground state (5 atoms, 5×5×5 k-mesh): 3.0 min on 4 vCPUs (Intel Xeon).", "Our DFT code, r²SCAN DFPT Γ-point phonons with their ground state (5 atoms, 5×5×5 k-mesh): 9.0 min on 4 vCPUs (Intel Xeon).", "pydefect, finite-size charge corrections, 14 runs: 2 to 4 s each on 4 vCPUs, summing to 39 s.", "Its runs, timed or not, include those on the perfect crystal, and any on an element, but not those behind its hull of competing phases."]}}